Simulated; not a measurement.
{"formula": "LiCuNpO4", "space_group": "Imma", "property": "relaxed structure and formation energy", "method": {"name": "r²SCAN+U (U = 1 eV on Np)", "program": "dft", "known_error": "On 18 oxides and halides of Np and Pu in our tests, each left out of the fit of its elements' energies, it missed measured formation enthalpies by 0.04 eV per atom on average, but, partly against estimated enthalpies, it put some halides 0.05 to 0.27 too low."}, "notes": ["A learned potential took the relaxation's first steps, and DFT finished it. No distortion of lower symmetry was looked for, except any that an order of spins or orbitals brings, so the crystal may be unstable against one.", "The values with spin–orbit coupling rest on a further run, with no atom moved and the spins started along c. All the others leave it out.", "The hull is built from a list of measured and predicted phases of these elements, in the same method. Most of those were relaxed by a learned potential and then loosely by DFT, which in a few left the potential's cell as it was.", "The energies of the metals with a U, and of O₂, F₂ and Cl₂, each have a shift that is fitted to measured formation enthalpies.", "A label such as O1 counts that element's sites, in the structure's order.", "The formation energy is relative to bcc Li, fcc Cu, Np's fitted energy and O₂'s fitted energy.", "Our list of phases has no other structure of this formula, so none was compared.", "r²SCAN binds monovalent Cu in oxides too weakly against divalent Cu and the metal, by about 0.1 eV for each Cu atom in our test against measurement. So it makes Cu₂O unstable against CuO and Cu, though the real one is stable.", "The moments on neptunium are the spins alone, without the orbital moment, which opposes the spin and is usually as large or larger. The real moments on neptunium, and their order, may be quite different, or they may vanish.", "Neptunium has no stable isotope, so this crystal is radioactive.", "The formation energy isn't corrected for spin–orbit coupling.", "r²SCAN+U can choose the wrong magnetic order, or give one to a crystal that really has none."], "caution": "Some of these results are doubtful; see the notes after them.", "values": {"formation_energy_eV_per_atom": -2.245, "energy_above_hull_meV_per_atom": 145, "band_gap_eV": 0.0, "states_at_fermi_level_per_eV_per_atom": 0.04, "unenhanced_sommerfeld_coefficient_mJ_per_K2_per_mol_of_atoms": 0.09, "density_g_per_cm3": 6.91, "volume_Å3_per_atom": 12.76, "magnetic_order": "ferromagnetic", "kind_of_order_is_decided_in_this_method": false, "net_moment_μB_per_formula_unit": 1.0, "band_gap_with_spin_orbit_eV": 0.0, "states_at_fermi_level_with_spin_orbit_per_eV_per_atom": 0.14, "dimensions_of_bonding": 3, "is_polar": false, "nearest_neighbours_Å": {"Np–O": 1.84, "Cu–O": 1.85, "Li–O": 2.0}, "neighbours": {"Li": "4 O (2 at 2.00 and 2 at 2.01 Å) [LiO₄ tetrahedron, angles 101 to 117°]", "Cu": "6 O (2 at 1.85 and 4 at 2.60 Å, the nearest two 180° apart)", "Np": "6 O (2 at 1.84 and 4 at 2.27 Å, the nearest two 180° apart) [NpO₆ octahedron, uneven bonds, angles 74 to 106°]", "O1": "1 Np at 1.84 Å, 1 Li at 2.00 Å and 2 Cu at 2.60 Å", "O2": "1 Cu at 1.85 Å, 1 Li at 2.01 Å and 2 Np at 2.27 Å"}, "shortest_distances_of_other_pairs_Å": {"Cu–Cu": 3.09, "Cu–Np": 3.11, "Li–Cu": 3.27, "Li–Np": 3.59, "Np–Np": 3.62, "Li–Li": 3.8}, "lowest_mixture_of_other_formulas": [{"formula": "Li2NpO4", "space_group": "Pnma", "share_of_atoms": 0.5, "formation_energy_eV_per_atom": -2.728, "structure_is_by_analogy": true}, {"formula": "CuO", "space_group": "C2/c", "share_of_atoms": 0.286, "formation_energy_eV_per_atom": -0.845, "structure_is_from": "the Materials Project"}, {"formula": "NpO2", "space_group": "Fm-3m", "share_of_atoms": 0.214, "formation_energy_eV_per_atom": -3.662, "structure_is_from": "the Materials Project"}], "energy_above_that_mixture_meV_per_atom": 145}, "structure": {"cell": {"a": 6.174, "b": 7.25, "c": 7.982}, "sites": [["Li", "4e", 0, 0.25, 0.6114], ["Cu", "4c", 0.25, 0.25, 0.25], ["Np", "4a", 0, 0, 0], ["O", "8h", 0, 0.0377, 0.7714], ["O", "8i", 0.2212, 0.25, 0.0196]], "relaxed_in": "r²SCAN+U (U = 1 eV on Np)", "before_relaxation": {"source": "a calculated one from the Alexandria database", "space_group": "Imma", "cell": {"a": 6.269, "b": 7.241, "c": 8.085}, "sites": [["Li", "4e", 0, 0.25, 0.6114], ["Cu", "4c", 0.25, 0.25, 0.25], ["Np", "4a", 0, 0, 0], ["O", "8h", 0, 0.0356, 0.7694], ["O", "8i", 0.2185, 0.25, 0.0195]]}}, "notes_on_the_results": {"notes": ["The states at the Fermi level are averaged over about 0.1 eV. Its bands overlap so little that this average may be what gives it most of them, so they and the Sommerfeld coefficient are only rough.", "Through its 4 O, Li shares corners with 6 Cu and 6 Np. Through its 6 O, Cu shares edges with 2 Cu and 4 Np, and corners with 6 Li. Through its 6 O, Np shares edges with 4 Cu and 2 Np, and corners with 6 Li.", "The magnetic order is undecided, since the lowest states are too close to rank with confidence.", "Occupations of the f shells' natural orbitals, out of 1 for each spin, with U = 1 eV on Np: Np, majority 1.00, 0.55, 0.30, 0.27, 0.21, 0.12, 0.10 and minority 0.48, 0.22, 0.21, 0.14, 0.09, 0.08, 0.01. These 5f orbitals are found without spin–orbit coupling, which would mix them, so the real states are combinations of them.", "The electrons with a U may settle in several states, and this is the lowest that a search found in this cell.", "Any gap is under 0.05 eV, as the valence and conduction bands touch or nearly do. They are at most 0.01 eV apart.", "With spin–orbit coupling any gap is at most 0.03 eV.", "The crystal comes out as a metal with its U, which suits insulators: a U favours moments, and an order of charges or orbitals that would open a gap can be missed."]}, "run_times": {"relaxation_and_ground_state": ["The learned potential PET-OMat, first guess at the structure, which DFT may not use (14 atoms): 10 s on 4 vCPUs (AMD EPYC).", "r²SCAN+U single point, 10 runs (14 atoms): from 16 s (4×4×4 k-mesh, spin-polarised) to 47 s (96 k-points, spin-polarised, light settings) on 4 vCPUs, summing to 4.8 min.", "r²SCAN+U single point, 13 runs (spin-polarised): from 14 s (14 atoms, 4×4×4 k-mesh) to 4.4 min (28 atoms, 256 k-points) on 16 vCPUs, summing to 15 min.", "r²SCAN+U search for the lowest filling of the orbitals, 2 runs (14 atoms, 16 k-points, spin-polarised, light settings): 12 to 20 s each on 4 vCPUs (Intel Xeon).", "r²SCAN+U relaxation (14 atoms, 6×6×6 k-mesh, spin-polarised, 8 steps): 2.0 min on 16 vCPUs (Intel Xeon).", "r²SCAN+U single point with band energies, 3 runs (14 atoms, 8×8×8 k-mesh, spin-polarised): from 42 s (bands at 11 k-points) to 1.9 min (bands at 659 k-points) on 16 vCPUs (Intel Xeon), summing to 4.2 min.", "r²SCAN+U single point with density of states (14 atoms, 5×5×5 k-mesh, 10×10×10 k-mesh for the density of states, spin-polarised): 22 s on 16 vCPUs (Intel Xeon).", "r²SCAN+U+SOC single point with density of states (14 atoms, 5×5×5 k-mesh, 10×10×10 k-mesh for the density of states): 3.4 min on 16 vCPUs (Intel Xeon).", "r²SCAN+U+SOC single point with band energies (14 atoms, 5×5×5 k-mesh, bands at 15 k-points): 2.8 min on 16 vCPUs (Intel Xeon).", "Together these used 7.9 vCPU-hours."]}}